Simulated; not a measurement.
{"material": "amorphous SiO₂/largely crystalline HfO₂ with an oxide layer of 75% Ac and 25% Lu", "family": "dipole layers between amorphous silica and largely crystalline hafnia", "design": {"dopant": "Ac", "codopant": "Lu", "share": 25}, "added_cations_1e14_per_cm2": {"Ac": 5.44, "Lu": 1.81}, "method": "Learned potentials made this structure. NEP89 quenched the two films, and PET-MAD relaxed them, and then, with every mass set to 25 u, melted the middle of the stack at 5000 K, held it at 3200 K for 4.5 ps, cooled it to 1400 K in 9 ps and then to 100 K, and relaxed it. r²SCAN at 500 eV (PAW, Γ point, dipole correction) then relaxed it for up to 12 steps, towards 0.12 eV/Å. Atoms tagged 0 stayed where the potentials put them, and those tagged 2 moved as one body. The undoped stacks' and crystalline oxides' values were calculated beforehand in the DFT code, with the same PAW files. A threshold shift is the vacuum step of a blank, which is the same stack with a layer of HfO₂, less this stack's.", "check_against_measurements": "This method missed its check: for six elements, differences between mean shifts were 0.32 V off, where 0.25 was allowed and predicting no change gives 0.44. That supports a large change's direction, and not its size. The other quantities are unchecked. No measured shift was compared for Ac. No measured shift was compared for Lu.", "limits": "There is no silicon channel, gate metal or fixed charge, and the layer was put at the interface by hand. The potentials have no explicit long-range electrostatics. PET-MAD's energies favour large dipoles more than r²SCAN's do, so it probably exaggerates differences between layers. The slab's free faces can set its gap. The melt's height is fixed by an assumed volume for each oxide, which the added thickness mostly repeats.", "note": "This is one small glass. Its step scatters from glass to glass by 0.6 to 1.2 V, depending on the layer, so only the mean of many is a prediction. A state's shares are as the DFT code divides it among the atoms, and another division would give other shares.", "zero_of_the_shifts": "The blank only adds HfO₂ to HfO₂, which should shift nothing, yet its vacuum step lies 0.26 ± 0.05 V from that of the stack with no layer, for an unknown cause. So the zero of these shifts is unsure by about that much, and those from the blank were mostly more negative than the measured ones.", "threshold_shift_of_all_cells_V": {"mean": -0.499, "standard_error": 0.071, "cells": 128, "mean_from_the_stack_with_no_layer": -0.234}, "r2SCAN": {"vacuum_step_hafnia_less_silica_eV": -2.658, "slab_gap_eV": 2.987, "highest_filled_state_shares": {"O": 0.95, "Si": 0.04, "Hf": 0.0, "Lu": 0.0, "Ac": 0.01}, "lowest_empty_state_shares": {"O": 0.4, "Si": 0.0, "Hf": 0.59, "Lu": 0.0, "Ac": 0.01}, "threshold_shift_V": 0.817, "largest_force_left_eV_per_angstrom": 0.643, "dopants": {"Ac": {"effective_coordination_number": 5.97, "oxygen_bond_angstrom": 2.529, "share_of_its_oxygens_on_Si": 0.41, "share_of_its_oxygens_on_Hf": 0.73}, "Lu": {"effective_coordination_number": 4.48, "oxygen_bond_angstrom": 2.191, "share_of_its_oxygens_on_Si": 0.56, "share_of_its_oxygens_on_Hf": 0.67}}, "Si_O_Si_bridges": 38, "oxygens_on_one_Si": 20, "O_O_bonds": 0}, "structure_from_the_learned_potentials": {"cell_angstrom": [10.5, 10.5, 30.0], "elements": "O Si O Si O O Si Si O Si O Si O O O O Si O O O O Si Si O O O Si O O O O O Si O O O O Si O O O O Si O O Si Si Si O O O Si O O Si O O O O O O Si Si O O O O O Si Si Si Si O Hf O O Hf O O O Hf Hf O O O Hf O Hf O Hf O O Hf O O O O Hf O O O O O Hf Hf O O Hf Hf O O Hf Hf O Hf O O Hf O O O O O O O O Hf O Hf O Hf O O O O O O Hf O O O Hf Hf Hf O O O O Lu Ac Ac O O O O Lu Ac O O O Ac Ac Ac O", "tags": "00111000011111000101011110011001010101110110101111110011011000000000001111222222211212111121222212111111212122222222212111122221112212121111211111111111111111111111", "positions_angstrom": [[10.264, 2.8, 5.572], [2.263, 7.018, 7.117], [8.847, 4.794, 14.893], [2.306, 7.5, 14.785], [4.132, 8.899, 9.984], [3.798, 2.827, 8.362], [10.419, 5.594, 7.612], [8.931, 3.667, 6.081], [3.517, 6.931, 6.114], [3.402, 9.884, 15.891], [8.324, 1.695, 12.412], [3.726, 2.524, 9.969], [4.128, 8.969, 17.063], [8.303, 4.731, 12.251], [2.628, 7.058, 8.697], [5.298, 7.05, 7.938], [6.586, 6.3, 8.53], [0.134, 2.698, 12.312], [7.691, 7.498, 8.595], [9.487, 9.044, 9.858], [1.378, 5.684, 6.934], [8.485, 0.971, 15.811], [8.593, 8.495, 15.775], [9.167, 2.413, 10.044], [2.195, 2.642, 10.599], [4.754, 1.205, 6.42], [3.985, 2.627, 6.757], [6.234, 10.238, 11.025], [0.08, 0.424, 11.071], [5.816, 10.239, 8.391], [1.142, 0.468, 6.203], [9.24, 9.992, 15.663], [9.658, 3.0, 8.642], [9.571, 7.436, 16.537], [2.437, 2.69, 6.209], [2.563, 2.139, 13.295], [10.167, 6.987, 8.389], [7.65, 5.948, 11.393], [8.247, 7.878, 14.328], [4.303, 0.705, 15.605], [7.506, 3.908, 5.295], [4.159, 0.967, 10.199], [5.138, 10.161, 9.889], [3.308, 9.922, 7.513], [1.84, 4.541, 12.531], [5.055, 7.336, 6.35], [0.468, 9.666, 10.084], [9.074, 7.576, 9.412], [6.625, 5.709, 10.106], [8.945, 6.732, 10.81], [1.562, 8.622, 10.687], [6.693, 7.841, 13.759], [1.452, 8.335, 6.609], [1.031, 9.946, 8.609], [2.929, 7.818, 10.143], [4.614, 3.432, 10.947], [5.306, 8.948, 6.127], [3.392, 6.746, 11.223], [3.168, 8.871, 14.611], [5.923, 6.235, 5.485], [10.247, 4.506, 8.795], [1.723, 9.815, 7.187], [6.281, 4.722, 6.056], [6.855, 5.044, 7.545], [4.933, 3.802, 6.128], [8.547, 2.899, 7.464], [9.44, 5.187, 6.391], [0.447, 2.175, 8.057], [0.943, 2.064, 6.488], [4.836, 10.209, 7.085], [1.769, 2.959, 12.137], [9.63, 1.71, 11.431], [4.137, 10.426, 21.024], [2.246, 6.327, 20.495], [0.666, 6.332, 24.642], [0.661, 8.774, 24.703], [9.415, 2.386, 24.281], [2.411, 6.381, 22.683], [4.161, 6.331, 24.64], [2.412, 1.134, 22.699], [2.412, 7.627, 24.272], [2.378, 1.078, 20.586], [7.827, 0.941, 17.321], [9.412, 9.106, 22.89], [0.541, 5.1, 21.024], [5.914, 2.386, 24.281], [3.571, 7.742, 19.993], [4.24, 9.459, 19.221], [5.864, 7.004, 14.897], [2.452, 5.408, 16.568], [5.909, 6.385, 22.682], [5.77, 0.376, 18.734], [0.665, 4.968, 23.165], [2.412, 3.852, 22.884], [7.663, 8.774, 24.705], [0.663, 3.53, 24.7], [7.315, 8.718, 16.783], [9.412, 7.63, 24.273], [4.017, 5.089, 20.725], [9.95, 3.773, 17.469], [1.055, 4.67, 15.374], [1.826, 7.374, 16.396], [1.905, 10.382, 16.292], [10.242, 3.89, 19.395], [4.163, 10.22, 23.181], [9.492, 10.236, 18.888], [9.415, 6.382, 22.686], [7.987, 3.276, 13.736], [7.664, 10.222, 23.183], [5.914, 3.856, 22.886], [7.664, 1.088, 24.658], [2.413, 2.383, 24.281], [0.663, 10.22, 23.182], [9.416, 3.852, 22.882], [7.666, 4.968, 23.163], [0.666, 1.086, 24.658], [4.161, 8.772, 24.701], [9.601, 0.948, 20.5], [4.164, 1.086, 24.657], [7.122, 5.928, 17.351], [8.114, 8.057, 19.995], [2.508, 10.41, 18.944], [7.685, 0.167, 20.77], [5.914, 9.11, 22.894], [7.666, 3.531, 24.696], [5.913, 1.138, 22.699], [5.912, 7.628, 24.272], [5.634, 3.247, 18.304], [8.971, 5.442, 16.826], [0.713, 7.621, 20.161], [4.162, 4.968, 23.164], [2.412, 9.106, 22.89], [7.843, 5.277, 21.071], [9.414, 1.132, 22.7], [8.727, 2.728, 20.029], [7.661, 6.333, 24.636], [3.3, 6.168, 14.836], [5.67, 7.214, 16.845], [0.797, 2.208, 19.872], [5.893, 8.288, 18.752], [4.162, 3.529, 24.697], [7.513, 9.674, 18.785], [3.845, 3.992, 18.784], [9.424, 6.735, 20.624], [0.718, 10.419, 21.126], [3.011, 3.438, 17.018], [9.485, 5.776, 18.884], [7.12, 1.478, 15.017], [5.81, 1.617, 16.884], [4.363, 5.184, 12.534], [6.028, 6.44, 20.203], [9.527, 2.034, 15.207], [1.058, 7.267, 13.83], [6.707, 6.842, 12.432], [2.002, 5.226, 18.736], [0.172, 5.432, 13.55], [0.79, 8.909, 17.999], [6.096, 3.441, 13.574], [6.125, 9.302, 13.649], [3.689, 2.5, 20.073], [1.443, 2.166, 15.473], [5.531, 0.924, 12.869], [6.24, 2.165, 20.503], [4.362, 5.847, 17.634]]}, "structure_after_r2SCAN": {"cell_angstrom": [10.5, 10.5, 30.0], "elements": "O Si O Si O O Si Si O Si O Si O O O O Si O O O O Si Si O O O Si O O O O O Si O O O O Si O O O O Si O O Si Si Si O O O Si O O Si O O O O O O Si Si O O O O O Si Si Si Si O Hf O O Hf O O O Hf Hf O O O Hf O Hf O Hf O O Hf O O O O Hf O O O O O Hf Hf O O Hf Hf O O Hf Hf O Hf O O Hf O O O O O O O O Hf O Hf O Hf O O O O O O Hf O O O Hf Hf Hf O O O O Lu Ac Ac O O O O Lu Ac O O O Ac Ac Ac O", "tags": "00111000011111000101011110011001010101110110101111110011011000000000001111222222211212111121222212111111212122222222212111122221112212121111211111111111111111111111", "positions_angstrom": [[10.264, 2.8, 5.572], [2.263, 7.018, 7.117], [8.805, 4.633, 14.687], [2.252, 7.325, 14.44], [4.233, 8.74, 9.989], [3.798, 2.827, 8.362], [10.419, 5.594, 7.612], [8.931, 3.667, 6.081], [3.517, 6.931, 6.114], [3.379, 9.638, 15.596], [8.352, 1.611, 12.34], [3.69, 2.376, 9.92], [4.143, 8.712, 16.742], [8.178, 4.59, 12.128], [2.628, 7.058, 8.697], [5.298, 7.05, 7.938], [6.586, 6.3, 8.53], [0.15, 2.692, 12.255], [7.691, 7.498, 8.595], [9.524, 8.989, 9.921], [1.378, 5.684, 6.934], [8.483, 0.779, 15.575], [8.644, 8.324, 15.445], [9.17, 2.391, 10.024], [2.148, 2.625, 10.466], [4.754, 1.205, 6.42], [3.985, 2.627, 6.757], [6.19, 10.301, 10.977], [0.128, 0.413, 11.056], [5.816, 10.239, 8.391], [1.142, 0.468, 6.203], [9.273, 9.835, 15.36], [9.658, 3.0, 8.642], [9.618, 7.264, 16.181], [2.437, 2.69, 6.209], [2.565, 1.801, 13.054], [10.167, 6.987, 8.389], [7.638, 5.85, 11.284], [8.224, 7.793, 13.992], [4.253, 0.487, 15.341], [7.506, 3.908, 5.295], [3.959, 0.775, 10.066], [5.108, 10.091, 9.857], [3.308, 9.922, 7.513], [1.97, 4.331, 12.601], [5.055, 7.336, 6.35], [0.503, 9.641, 10.089], [9.08, 7.553, 9.415], [6.599, 5.6, 10.027], [8.957, 6.612, 10.749], [1.632, 8.648, 10.69], [6.642, 7.784, 13.518], [1.452, 8.335, 6.609], [1.031, 9.946, 8.609], [2.944, 7.766, 10.154], [4.629, 3.104, 11.002], [5.306, 8.948, 6.127], [3.296, 6.656, 11.23], [3.113, 8.699, 14.268], [5.923, 6.235, 5.485], [10.247, 4.506, 8.795], [1.723, 9.815, 7.187], [6.281, 4.722, 6.056], [6.855, 5.044, 7.545], [4.933, 3.802, 6.128], [8.547, 2.899, 7.464], [9.44, 5.187, 6.391], [0.447, 2.175, 8.057], [0.943, 2.064, 6.488], [4.836, 10.209, 7.085], [1.809, 2.82, 12.035], [9.644, 1.67, 11.39], [4.194, 10.228, 20.657], [2.392, 6.063, 20.149], [0.778, 5.998, 24.26], [0.773, 8.44, 24.322], [9.528, 2.052, 23.899], [2.524, 6.047, 22.301], [4.274, 5.997, 24.258], [2.525, 0.8, 22.317], [2.524, 7.293, 23.89], [2.335, 0.83, 20.191], [7.809, 0.691, 17.069], [9.524, 8.772, 22.508], [0.664, 4.82, 20.685], [6.027, 2.052, 23.899], [3.754, 7.451, 19.763], [4.267, 9.163, 18.89], [5.869, 6.794, 14.585], [2.482, 5.261, 16.246], [6.022, 6.051, 22.301], [5.742, 0.089, 18.361], [0.777, 4.635, 22.783], [2.525, 3.518, 22.502], [7.776, 8.44, 24.324], [0.775, 3.197, 24.318], [7.358, 8.514, 16.456], [9.525, 7.296, 23.892], [4.138, 4.747, 20.398], [9.521, 3.448, 17.464], [0.842, 4.575, 15.366], [1.88, 7.209, 16.077], [1.893, 10.148, 16.032], [9.825, 3.653, 19.375], [4.275, 9.887, 22.8], [9.499, 9.962, 18.534], [9.528, 6.048, 22.305], [7.906, 3.111, 13.647], [7.776, 9.888, 22.802], [6.027, 3.523, 22.504], [7.776, 0.755, 24.276], [2.526, 2.05, 23.9], [0.775, 9.887, 22.8], [9.529, 3.518, 22.5], [7.778, 4.634, 22.781], [0.778, 0.753, 24.276], [4.273, 8.438, 24.32], [9.579, 0.614, 20.163], [4.276, 0.752, 24.275], [7.243, 5.787, 17.122], [8.208, 7.756, 19.626], [2.525, 10.123, 18.634], [7.694, -0.236, 20.479], [6.026, 8.776, 22.512], [7.779, 3.197, 24.314], [6.026, 0.804, 22.317], [6.024, 7.294, 23.89], [5.676, 3.041, 17.99], [9.079, 5.213, 16.597], [0.906, 7.425, 19.96], [4.275, 4.634, 22.783], [2.524, 8.773, 22.509], [8.185, 4.89, 20.573], [9.526, 0.799, 22.319], [8.486, 2.303, 19.888], [7.773, 6.0, 24.254], [3.243, 5.992, 14.479], [5.732, 7.01, 16.514], [0.624, 2.022, 19.69], [5.948, 8.019, 18.45], [4.274, 3.195, 24.316], [7.524, 9.406, 18.438], [3.868, 3.769, 18.366], [9.62, 6.59, 20.28], [0.755, 10.117, 20.762], [3.056, 3.263, 16.603], [9.804, 5.685, 18.54], [7.109, 1.261, 14.789], [5.792, 1.401, 16.556], [4.493, 5.09, 12.405], [6.211, 6.016, 19.689], [9.488, 1.912, 15.051], [0.935, 7.082, 13.586], [6.664, 6.828, 12.179], [2.206, 5.166, 18.346], [0.126, 5.198, 13.351], [0.782, 8.62, 17.678], [6.006, 3.306, 13.646], [5.992, 9.201, 13.538], [3.572, 2.239, 19.568], [1.435, 1.922, 15.203], [5.256, 0.896, 12.774], [6.093, 1.781, 20.14], [4.494, 5.608, 17.254]]}, "run_times": ["melt and quench of 2 cells with the learned potential PET-MAD, 64 runs (164 atoms): 3,224 to 7,169 s each on 4 vCPUs (AMD EPYC, Intel Xeon).", "r²SCAN relaxation, 128 runs (164 atoms): 343 to 2,541 s each on 16 vCPUs (AMD EPYC, Intel Xeon).", "HSE06 single point, 4 runs (164 atoms): 760 to 2,092 s each on 16 vCPUs (AMD EPYC, Intel Xeon)."]}